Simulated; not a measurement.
{"formula": "Mg2GaVO6", "space_group": "R3", "property": "lattice thermal conductivity", "of": {"temperature_K": 300}, "method": {"name": "the phonons' Boltzmann equation with three-phonon, four-phonon and isotope scattering, and wave-like tunnelling between branches, on forces from r²SCAN", "program": "The DFT code, phono3py 4.13 and FourPhonon 1.3, with our own scripts for the force constants", "known_error": "In our test of r²SCAN near 300 K on 44 crystals that are bonded in three dimensions, it lay typically 13% above single crystals' measured values and 50% above polycrystals', and one in ten was off by a factor of 2."}, "notes": ["The crystal is taken as perfectly ordered, and any mixing of its elements on one kind of site, as in a solid solution, would usually lower the conductivity, and greatly if their masses differ widely.", "The conductivity is a mean over directions, for the perfect lattice as it is at 0 K, whether or not that survives to this temperature.", "The force constants were fitted to the forces in 142 randomly displaced supercells, with Born charges found by perturbation theory with r²SCAN.", "The strongest bonds set the cubic forces' share, which says little of a loosely held atom.", "The carriers' medians are weighted by the heat that each mode carries, and that of the free path needn't be the product of the other two. These medians follow whichever modes still carry the heat, so more scattering can raise them.", "Branches are counted from the lowest at each wavevector.", "The phonons' mesh has 1,089 wavevectors, and a listed mode's share of the heat is that of all its equivalent wavevectors together. The modes nearest Γ also stand for the longer waves that the mesh misses, so their shares, and those of the lowest frequencies, depend on the mesh. The four-phonon rates are sampled at random, so the lifetime and share of a mode that is scattered mostly that way can be far off.", "Tunnelling between branches is in the conductivity, and is left out of the shares of the heat and of the medians.", "An element's sites are numbered in the order in which the structure lists them.", "Wavevectors q are in the reciprocal axes of the conventional cell.", "The remaining notes are on the crystal's structure and ground state.", "In our tests on thirteen oxides of pentavalent V, the gap in r²SCAN was from 13% narrower than the measured one to 30% wider, and more often wider."], "values": {"conductivity_W_per_m_K": 4.0, "conductivity_by_axis_W_per_m_K": {"a": 3.9, "b": 3.9, "c": 4.0}, "isotopically_pure_conductivity_W_per_m_K": 4.0, "conductivity_in_100_nm_grains_W_per_m_K": 3.1, "frequency_below_which_heat_is_carried_in_100_nm_grains_cm-1": {"50%": 90, "90%": 304}, "percent_of_heat_by_the_lowest_three_branches_in_100_nm_grains": 70, "lattice_thermal_diffusivity_mm2_per_s": 1.3, "isochoric_heat_capacity_MJ_per_m3_K": 3.03, "heat_carriers": {"median_free_path_nm": 16, "median_speed_km_per_s": 4.1, "median_lifetime_ps": 3.7, "percent_of_heat_capacity_that_carries_half_the_heat": 0.6}, "frequency_below_which_heat_is_carried_cm-1": {"50%": 75, "90%": 266}, "percent_of_heat_by_frequency_cm-1": {"0 to 50": 22, "50 to 100": 43, "100 to 150": 13, "150 to 200": 6, "200 to 250": 4, "250 to 300": 3, "300 to 350": 2, "350 to 400": 2, "over 400": 4}, "percent_of_heat_by_branch": {"1": 17, "2": 38, "3": 22, "4": 5, "5": 3, "6": 3, "7 to 30": 13}, "modes_that_carry_the_most_heat": [{"branch": 2, "at": "q = (1/11, 0, 0)", "equivalent_wavevectors": 6, "frequency_cm-1": 30, "speed_km_per_s": 4.9, "lifetime_ps": 35, "percent_of_heat": 9.0}, {"branch": 3, "at": "q = (1/11, 0, 0)", "equivalent_wavevectors": 6, "frequency_cm-1": 53, "speed_km_per_s": 7.1, "lifetime_ps": 8.2, "percent_of_heat": 4.4}, {"branch": 3, "at": "q = (0, 0, 1/3)", "equivalent_wavevectors": 2, "frequency_cm-1": 63, "speed_km_per_s": 7.4, "lifetime_ps": 16, "percent_of_heat": 4.4}, {"branch": 2, "at": "q = (1/11, 0, 1/3)", "equivalent_wavevectors": 6, "frequency_cm-1": 51, "speed_km_per_s": 4.7, "lifetime_ps": 16, "percent_of_heat": 3.7}, {"branch": 2, "at": "q = (0, 1/11, 1/3)", "equivalent_wavevectors": 6, "frequency_cm-1": 50, "speed_km_per_s": 5.0, "lifetime_ps": 13, "percent_of_heat": 3.6}, {"branch": 3, "at": "q = (1/11, 0, 1/3)", "equivalent_wavevectors": 6, "frequency_cm-1": 81, "speed_km_per_s": 7.1, "lifetime_ps": 5.0, "percent_of_heat": 2.8}, {"branch": 1, "at": "q = (1/11, 0, 0)", "equivalent_wavevectors": 6, "frequency_cm-1": 24, "speed_km_per_s": 3.6, "lifetime_ps": 18, "percent_of_heat": 2.5}, {"branch": 1, "at": "q = (0, 1/11, 1/3)", "equivalent_wavevectors": 6, "frequency_cm-1": 46, "speed_km_per_s": 6.0, "lifetime_ps": 6.2, "percent_of_heat": 2.5}], "heat_capacity_weighted_anharmonic_linewidth_percent_of_frequency": 2.6, "cubic_forces_at_classical_thermal_displacements_percent_of_harmonic": 15, "four_phonon_percent_of_heat_carrying_phonons_scattering": 24, "tunnelling_percent_of_conductivity": 12}, "structure": {"cell": {"a": 5.047, "c": 13.56}, "sites": [["Mg", "3a", 0, 0, 0], ["Mg", "3a", 0, 0, 0.4943], ["Ga", "3a", 0, 0, 0.7234], ["V", "3a", 0, 0, 0.21], ["O", "9b", 0.0047, 0.3748, 0.9326], ["O", "9b", 0.0438, 0.682, 0.77]], "relaxed_in": "r²SCAN", "starting_structure": "a calculated one from the Alexandria database"}, "ground_state": {"method": "r²SCAN", "program": "dft", "energy_above_hull_meV_per_atom": 101, "magnetic_order": "none"}, "notes_on_the_results": {"notes": ["The conductivity would be 33% higher without four-phonon scattering, and 1% lower in the relaxation-time approximation.", "Our own correction for the longest sound waves, which phono3py's mesh samples poorly, gives 13% of the conductivity.", "The grains' walls are taken to scatter every phonon. The conductivity in grains includes 0.49 W/(m K) of tunnelling, which was calculated again with the walls' scattering added to the modes' widths.", "Tunnelling isn't calculated again for the mean values without four-phonon scattering and with one isotope of each element, but is held at 0.49 W/(m K).", "By the fitted force constants, the lowest optical mode at Γ is 119 cm⁻¹, moving the atoms mostly along c, with 62% of its kinetic energy on Ga and 31% on O (19% on O1 and 12% on O2); and the lowest mode of the waves that double the cell, at q = (0, 0, 3/2), is 84 cm⁻¹, moving the atoms mostly perpendicular to c, with 42% of its kinetic energy on Ga, 36% on O (18% on O2 and 18% on O1) and 12% on V. A mode can be low because its atoms are heavy, so these shares needn't show which atom is held most loosely.", "A separate calculation of its harmonic spectrum, by frozen waves, found no imaginary mode at its own wavevectors."]}, "run_times": {"this_property": ["Drawing of randomly displaced supercells: 2 s on 4 vCPUs (Intel Xeon).", "r²SCAN single point, 124 runs: from 9 s (30 atoms, 9 k-points) to 20 s (50 atoms, 9 k-points) on 4 vCPUs (AMD EPYC), summing to 31 min.", "r²SCAN single point, 22 runs (50 atoms, 12 k-points): 7 to 13 s each on 16 vCPUs, summing to 3.2 min.", "r²SCAN DFPT permittivity and Born charges with their ground state (10 atoms, 162 k-points, further k-points of its own for the field's response): 14 s on 16 vCPUs (Intel Xeon).", "phono3py and FourPhonon, phonon Boltzmann transport with three-phonon scattering and randomly sampled four-phonon processes, after a fit of force constants to given forces (10 atoms, 1,089 three-phonon q-points): 4.3 min on 16 vCPUs (AMD EPYC).", "Together these used 4.2 vCPU-hours."]}}